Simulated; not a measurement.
{"what": "the In 3d XPS line, atom by atom", "series": ["the In 3d line in this stack, by the atom's bonds and depth, with typical atoms of the commonest and the most unlike bondings", "the In 3d line of In in each bonding at an interface, from that of the In₀.₅Ga₀.₅As there, by the stack"], "stack": "Al₂O₃ on cation-terminated In₀.₅Ga₀.₅As(001)", "model": "The clean cell has 262 atoms and is 11.8 × 11.7 Å in the plane. It repeats 19 Å of In₀.₅Ga₀.₅As and 13 Å of amorphous Al₂O₃, with no vacuum. The cell is a periodic stack of 19 Å of In₀.₅Ga₀.₅As(001), at its own r²SCAN lattice in the plane, and 13 Å of amorphous Al₂O₃, of about 3.2 g/cm³. The alloy is ordered, with In and Ga in alternate planes that are normal to the interface. The channel's two faces have 19 In–O, 14 Ga–O and 2 Ga–H bonds. The film has just enough oxygen to close every shell. The learned potentials NEP89 and PET-MAD melted the film and cooled it over about 140 ps, with restraints that kept the faces' chosen bonds, the layers and a small dipole, and kept it from crystallising. It was chosen from several such quenches for a clean gap and a weak field in the channel, in r²SCAN. r²SCAN made and undid 12 defects in it, to let it settle, and relaxed its atoms and its period. A real interface has many local structures, and this is only one model. The disorder of so small a cell leaves a built-in field of about 0.5 V/nm in the film, in HSE06, which shifts its levels with depth.", "method": "XPS binding energies by ΔSCF in VASP 6.6.1, with plane waves to 420 eV and PAW potentials, in the screened hybrid HSE06, the meta-GGA r²SCAN and the GGA PBEsol, each self-consistent. A binding energy is the total energy with one core electron taken from one atom, less the ground state's, with the atoms held. The valence electrons relax about the hole. The hole is spherical and has no spin, and the other core electrons are frozen, so there are no multiplets, spin–orbit splittings, satellites or widths. The structures were relaxed beforehand in our DFT code's HSE06. The runs have the one k-point (¼, ¼, ¼). The electron leaves the cell, and the hole's periodic images are removed by this study's own solution of Komsa and Pasquarello's model, with the layers' calculated optical permittivities. That leaves a lone hole at its nearest interface, with the thick layer on each side going on for ever, and with any layer of under 8.5 Å between them as it is. No layer has free carriers. The PAW files are Al_GW, As_GW, Ga_d, H, In_d and O. VASP's warning from BRMIX comes once, as a charged cell's run starts from neutral atoms' densities, and is harmless there. Where mixing didn't settle, a run went on by direct minimisation, and any error from FEXCP is that first try's.", "known_errors": "Against measurements, this study's HSE06 values (r²SCAN's at metals) were off on average by 0.32 eV (28.4%) in 55 shifts of atoms at interfaces or defects (with the right sign in 50 of the 51 of 0.3 eV or more), 0.33 eV (12.1%) in 16 shifts between layers (with the right sign in 16 of the 16 of 0.3 eV or more) and 0.42 eV (42% of a typical shift of 1 eV) in 38 lines counted from another element's or from a metal's Fermi level. Our marks are 25% with nine right signs in ten for each of the first two groups, and 0.5 eV for the third. By those, the first misses. Without GeO₂'s values, whose miss led us to change Ge's PAW file, the first group was 0.29 eV (26.6%) off, and the first misses. 49 more measured values have no calculated one. A measured peak's assignment to a bonding is itself often inferred, and some were measured on another shell, as Ga's and Ge's 3d. Of the shifts in the first two groups, In's 2 were 0.20 eV (41%) off, too small. As a test of the frozen core, HSE06's shifts between gas molecules were set against all-electron ΔSCF in PySCF: In 3d was, in one shift, within 0.01 eV (1%). In r²SCAN, a cell of twice the area moved six shifts in three clean stacks by up to 0.04 eV (4% of a shift of 1 eV), and a 4 × 4 mesh of k-points by up to 0.01. A shift between two layers includes this model's interface dipole. Its error can only be judged from the band offsets, which have the functional's own error too. In our DFT code's HSE06 its barrier for holes from In₀.₅Ga₀.₅As into amorphous Al₂O₃, as a mean over its interfaces, is 0.50 eV (19%) under one laboratory's measurement.", "conventions": "A shift is positive where the binding energy is higher, and counts from a layer's mean line in the clean stack: In 3d from that of the In₀.₅Ga₀.₅As. A mean line is that of the layer's regular inner atoms, with their mean initial state and the mean screening of up to three of them. A shift's initial-state part is that of the core's Kohn–Sham level in the ground state, and its final-state part is the rest, which comes from how the hole is screened. Each binding energy is calculated as a difference from the same line in a gas. A shift uses no measured value. The valence edge of In₀.₅Ga₀.₅As is its bulk's, at the layer's middle in the clean stack, in each functional's own bands, and a crystal's includes spin–orbit coupling. Its distance from this cell's last filled level is our DFT code's, with r²SCAN's for PBEsol. A measurement from the Fermi level is higher by that level's height over the edge. An IAO charge is an atom's charge in our DFT code's intrinsic atomic orbitals, in HSE06, without the hole. Atoms keep their numbers in the clean stack. A depth counts from the plane that divides two layers, which an interface's own atoms can lie on either side of. Interface 1 is the upper cation-terminated (001) face of In₀.₅Ga₀.₅As under Al₂O₃. Interface 2 is the lower cation-terminated (001) face of In₀.₅Ga₀.₅As under Al₂O₃.", "mean_lines": [{"line": "In 3d", "layer": "In₀.₅Ga₀.₅As", "inner_atoms": 20, "of_which_a_hole_counts_in_the_mean": 1, "shift_eV": "the zero", "In 3d binding energy from the valence edge of In₀.₅Ga₀.₅As, less that of gaseous InCl₃ from the vacuum, eV": {"HSE06": -9.45, "r²SCAN": -9.23, "PBEsol": -8.98}, "standard_deviation_of_their_initial_state_shifts_in_PBEsol_eV": 0.03, "slope_of_the_layer's_initial_state_shifts_along_z_in_PBEsol_eV_per_nm": 0.04, "part of the line that is screening by the other layers, in the continuum model, eV": 0.02}], "atoms_with_a_hole": [{"atom": "In97", "place": "0.5 Å into the In₀.₅Ga₀.₅As from interface 1", "bonds_angstrom": {"O109": 2.069, "O107": 2.103, "As91": 2.645, "As94": 2.665}, "iao_charge": 0.81, "In 3d shift, eV": {"HSE06": 0.42, "r²SCAN": 0.37, "PBEsol": 0.28}, "parts_of_PBEsol's_shift_eV": {"initial_state": -0.09, "final_state": 0.37}}, {"atom": "In99", "place": "0.2 Å into the In₀.₅Ga₀.₅As from interface 1", "bonds_angstrom": {"O105": 2.088, "O111": 2.152, "O184": 2.354, "As89": 2.663, "As96": 2.838}, "iao_charge": 0.95, "In 3d shift, eV": {"HSE06": 0.43, "r²SCAN": 0.37, "PBEsol": 0.22}, "parts_of_PBEsol's_shift_eV": {"initial_state": -0.15, "final_state": 0.37}}, {"atom": "In1", "place": "0.3 Å into the In₀.₅Ga₀.₅As from interface 2", "bonds_angstrom": {"O119": 2.082, "O251": 2.131, "O121": 2.287, "As9": 2.641, "As16": 2.759}, "iao_charge": 0.89, "In 3d shift, eV": {"HSE06": 0.02, "r²SCAN": 0.0, "PBEsol": -0.06}, "parts_of_PBEsol's_shift_eV": {"initial_state": -0.53, "final_state": 0.47}}, {"atom": "In53", "place": "9.3 Å into the In₀.₅Ga₀.₅As from interface 2", "bonds_angstrom": {"As58": 2.614, "As42": 2.618, "As45": 2.621, "As61": 2.628}, "iao_charge": 0.24, "In 3d shift, eV": {"HSE06": -0.01, "r²SCAN": -0.01, "PBEsol": 0.0}, "parts_of_PBEsol's_shift_eV": {"initial_state": 0.0, "final_state": 0.0}}], "agreement_of_the_functionals_on_those_shifts": {"margin": 0.1, "all methods": {"on_each_atom's_sign": {"agree": 2, "disagree": 0, "too_close_to_tell": 2}, "on_each_pair's_order": {"agree": 4, "disagree": 0, "too_close_to_tell": 2}}, "r²SCAN against HSE06": {"on_each_atom's_sign": {"agree": 2, "disagree": 0, "too_close_to_tell": 2}, "on_each_pair's_order": {"agree": 4, "disagree": 0, "too_close_to_tell": 2}, "mean_difference": -0.0325, "mean_absolute_difference_as_percent_of_the_mean_size": 14.8, "mean_absolute_difference_in_changes_between_atoms_as_percent_of_their_mean_size": 12.2}, "PBEsol against HSE06": {"on_each_atom's_sign": {"agree": 2, "disagree": 0, "too_close_to_tell": 2}, "on_each_pair's_order": {"agree": 4, "disagree": 0, "too_close_to_tell": 2}, "mean_difference": -0.105, "mean_absolute_difference_as_percent_of_the_mean_size": 50.0, "mean_absolute_difference_in_changes_between_atoms_as_percent_of_their_mean_size": 41.9}}, "PBEsol's initial-state shifts of all the In atoms, with no hole": [{"layer": "In₀.₅Ga₀.₅As", "bonded_to": "four As", "atoms": 20, "mean_eV": 0.0, "range_eV": [-0.11, 0.06]}, {"layer": "In₀.₅Ga₀.₅As", "bonded_to": "two As and two O", "atoms": 5, "mean_eV": -0.08, "range_eV": [-0.22, 0.1]}, {"layer": "In₀.₅Ga₀.₅As", "bonded_to": "three O and two As", "atoms": 3, "mean_eV": -0.23, "range_eV": [-0.53, -0.01]}], "median minutes for one hole on 32 CPUs, with each functional starting from the last one's orbitals": {"PBEsol": 5.6, "r²SCAN": 8.2, "HSE06": 48.9}, "run_times": ["single points of the ground state in VASP, in PBEsol, then r²SCAN, then HSE06 (262 atoms): 5,646 s on 32 vCPUs (AMD EPYC).", "single points with a core hole in VASP, in PBEsol, then r²SCAN, then HSE06, 4 runs (262 atoms): 2,731 to 4,611 s each on 32 vCPUs (AMD EPYC)."]}